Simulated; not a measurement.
{"formula": "Rb2ThF6", "space_group": "P-62m", "property": "point defect", "of": {"defect": "interstitial F"}, "method": {"name": "DD-RSH-CAM supercell at one k-point, with the atoms held where r²SCAN left them after a search in PBEsol, and corrected for its size", "program": "VASP 6.6.1, with our DFT code for the band gap and the permittivities, and pydefect 0.10.1 for the correction"}, "notes": ["Charges from +1 to −1 were calculated, in a supercell of 54 atoms whose images lie 10.3 Å apart. There, at one mean-value k-point, away from Γ, VASP relaxed nine defect structures with PBEsol, and then, with r²SCAN, the best at each charge that the defect held. A relaxation stops, often at its first step in the second functional, once it is predicted to gain under 4 meV more in the first or 8 meV in the second, and that gain is counted. One that runs out of steps may have up to 50 meV left. The size correction (after Kumagai and Oba) uses a static permittivity of 5.9 to 11.5 by axis.", "Each charge's spin was chosen at a k-point that splits degenerate levels, and in PBEsol unless another came close there, so a higher one may be the true one. Only its likeliest places were calculated, so a lower one may have been missed. Only the nearest neighbours are listed, so longer bonds may be left out.", "The remaining notes are on the crystal's structure and ground state.", "The gap of a halide in r²SCAN is typically 25 to 35% too narrow, by our tests."], "caution": "Some of these results are doubtful; see the notes after them.", "structure": {"cell": {"a": 6.854, "c": 3.837}, "sites": [["Rb", "2c", "1/3", "2/3", 0], ["Th", "1b", 0, 0, 0.5], ["F", "3f", 0.2201, 0, 0], ["F", "3g", 0.6657, 0, 0.5]], "relaxed_in": "r²SCAN", "starting_structure": "a measured one from the Crystallography Open Database"}, "values": {"host_band_gap_eV": 12.66, "stable_charges": [1, 0, -1], "transition_levels": [{"charges": "+1/0", "above_valence_band_eV": 2.49, "below_conduction_band_eV": 10.17}, {"charges": "0/-1", "above_valence_band_eV": 4.89, "below_conduction_band_eV": 7.78}]}, "ground_state": {"method": "r²SCAN", "program": "our DFT code", "energy_above_hull_meV_per_atom": 0, "magnetic_order": "none"}, "notes_on_the_results": {"notes": ["VASP then ran DD-RSH-CAM on three of the defect's structures and on the perfect cell, with the atoms held. Those are the states that were stable in r²SCAN or might become so, and the hybrid hasn't tested any other charge. The valence-band top is the perfect cell's highest level, moved by r²SCAN's step from its k-point to the true top, and the gap of 12.7 eV is DD-RSH-CAM's by our DFT code. These values leave out spin–orbit coupling, which narrows the ground state's gap by 0.04 eV. DD-RSH-CAM's share of exact exchange falls from 100% at short range to 44% at long range, which is the inverse of the crystal's electronic permittivity, and is half way between at 0.3 Å. Where a band edge is made of f levels, DD-RSH-CAM's gap can be far too wide. In our tests of CeO₂ and ThO₂, whose f shells are empty, it is 5.0 and 7.3 eV, where HSE06 gives 3.6 and 6.1.", "As the Fermi level rises through the gap, the defect's charge goes from +1 to 0, then −1. (+1/0) lies 2.49 eV above the valence-band top and 10.17 eV below the conduction-band bottom. (0/−1) lies 4.89 eV above the valence-band top and 7.78 eV below the conduction-band bottom.", "Counting from the valence-band top, the study from r²SCAN's energies, in HSE06's gap of 8.7 eV, has (+1/0) at 1.16 eV; (0/−1) at 2.18 eV. That puts (+1/0) 7.56 eV and (0/−1) 6.54 eV below HSE06's conduction-band bottom.", "At a charge of −1, it has 1 Th at 2.24 Å, 5 F at 2.40 to 2.64 Å and 3 Rb at 2.82 to 2.86 Å. At a charge of 0, with one unpaired electron and 78% of the atoms' spin on one F, it has 2 F at 1.96 to 2.20 Å. At a charge of +1, it has 2 F at 1.64 to 1.83 Å.", "At a charge of +1, DD-RSH-CAM leaves a force of 3.9 eV/Å, net of any in the perfect cell, on an atom, so that state might gain up to some tenths of an eV by relaxing.", "Much of the conduction-band bottom lies on Th, whose 5f levels r²SCAN misplaces, so the defect's levels are less sure than usual.", "In the study in r²SCAN, the last hole at a charge of +1 is bound hardly more deeply, if at all, than one that traps itself in the perfect crystal, which gains 1.81 eV with its self-interaction avoided. So it may belong or pass to the host, and that charge may not be stable."], "on_the_method": {"known_error": "This sort of defect wasn't checked systematically, but donors' levels deeper than 0.1 eV were 0.4 eV from measured ones on average, and anion vacancies' 0.2 eV."}}, "run_times": {"this_property": ["Our DFT code, r²SCAN DFPT permittivity and Born charges with their ground state (9 atoms, 96 k-points, further k-points of its own for the field's response): 16 s on 4 vCPUs (AMD EPYC).", "Our DFT code, RPA@r²SCAN dielectric matrix at one q-point with its ground state (9 atoms, 2×2×2 k-mesh, 651 empty bands, 150 eV screening cutoff): 16 s on 16 vCPUs (Intel Xeon).", "Our DFT code, DD-RSH-CAM single point (9 atoms, 45 k-points): 14 s on 16 vCPUs (Intel Xeon).", "Our DFT code, DD-RSH-CAM's screened stand-in single point with band energies (9 atoms, 45 k-points, bands at 3 k-points): 50 s on 16 vCPUs (Intel Xeon).", "Our DFT code, r²SCAN single point (9 atoms, 96 k-points): 7 s on 4 vCPUs (AMD EPYC).", "Our DFT code, HSE06 single point with band energies (9 atoms, 45 k-points, bands at 3 k-points): 20 s on 16 vCPUs (AMD EPYC).", "Our DFT code, r²SCAN single point with band energies (9 atoms, 200 k-points, bands at 4 k-points): 10 s on 4 vCPUs (AMD EPYC).", "Our DFT code, r²SCAN DFPT Γ-point phonons, permittivity and Born charges with their ground state (9 atoms, 96 k-points, further k-points of its own for the field's response): 19 s on 16 vCPUs (AMD EPYC).", "pydefect, finite-size charge corrections, 11 runs: 1 to 3 s each on 4 vCPUs (AMD EPYC), summing to 22 s.", "Its runs, timed or not, include those on the perfect crystal, and the semilocal search for the defect's structures."]}}